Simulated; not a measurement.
{"material": "Fe(110) on ZrO₂(−111) (baddeleyite structure)", "family": "metal films on oxides and halides", "design": {"metal": "Fe(110)", "substrate": "ZrO2(-111)"}, "interface": "Fe(110) on ZrO₂(−111) (baddeleyite structure)", "metal_structure": "bcc", "model": "A clean film on a clean face, at 0 K. It is strained to a common cell with at least six of its atoms to a layer, and never to a smaller one or a multiple of that, even where the two lattices match, so it usually meets the face at many different sites. The work of adhesion is the work to part them, or twice the metal's surface energy if that is less. The contact angle follows from it by the Young–Dupré equation.", "method": "r²SCAN+rVV10 with PAW at 450 eV, in the DFT code. The learned potential PET-MAD searched for the face's reconstruction and the film's placing, and DFT relaxed the lowest that it found, with the ceramic's lower half held and the film's outer layers rigid. There is no dipole correction. Each material's crystal and surface energy, and an insulator's band edges, were calculated once beforehand, and aren't among this design's timed runs.", "check_against_measurements": {"summary": "The work of adhesion was compared with published wetting, mostly read at second hand (Harding 1970, Ogino 1973, Li 1992, Gladkikh 2015, and others). Nearly all is of liquid drops, whose works were divided by 0.78, the median ratio of the liquids' measured tensions to the calculated surface energies. On 46 pairs, changes were 0.73 J/m² off, against 0.84 for predicting none, but changes of substrate alone were no better than predicting none, and Fe, Co and Ni on silica came out about 1 J/m² too low. So the least change is supported only for a change of metal. A single contact angle, fitted to all pairs, does better, at 0.60. Pairs that reacted in the laboratory were left out, though some are allowed here, such as Ti on MgO. The angle was not scored, and the height and the barrier are unchecked. Three pairs that were found later, on Y₂O₃ and BaTiO₃, were missed by 0.4 to 0.6 J/m², and leave those figures nearly as they are. Only 16 of the listed crystals were compared, so the rest are unchecked, as are films of Sb, Bi and compounds.", "properties": {"work of adhesion": {"bar": "missed, with an error in a change of 0.73 J/m² where at most 0.45 was allowed, and 73% of signs right where 80% were needed", "least_change_taken_as_resolved": "0.8 J/m²"}}, "failed": {"a work of adhesion's change between two substrates": "an error in a change of 0.68 J/m², against a bar of 0.45 and 0.60 for predicting no change"}}, "warnings": ["PET-MAD has no spin and distorts iron films, so this placing is little better than random. A defect left in the film can lower the work by about 0.25 J/m².", "The pair was screened for reactions by a potential with no spin, which can miss this metal's."], "work_of_adhesion_J_per_m2": 1.67, "work_to_part_J_per_m2": 1.67, "work_to_part_before_sides_relax_J_per_m2": 2.31, "work_to_part_by_PET_MAD_J_per_m2": 1.84, "given_back_as_sides_relax_J_per_m2": {"film": 0.11, "ceramic": 0.53}, "contact_angle_degrees": 114, "metal_surface_energy_J_per_m2": 2.84, "ceramic_surface_energy_mean_of_both_faces_J_per_m2": 1.38, "first_layer_above_highest_ceramic_atom_angstrom": 1.43, "first_layer_to_nearest_ceramic_atom": {"Fe–O": {"least_angstrom": 1.93, "mean_angstrom": 2.35, "film_atoms": 15, "film_atoms_near_the_least": 9, "near_means_within_angstrom": 0.35}, "Fe–Zr": {"least_angstrom": 2.75, "mean_angstrom": 3.03, "film_atoms": 15, "film_atoms_near_the_least": 10, "near_means_within_angstrom": 0.35}}, "in_the_top_angstrom_of_a_cell_of_the_bare_face": "4 O and 1 Zr", "area_angstrom2": 88.7, "film_principal_strains": [0.028, -0.0017], "angle_as_laid_between_film_shortest_in_plane_bond_and_face_shortest_repeat_degrees": 10.1, "k_mesh": [4, 2, 1], "electron_barrier_with_HSE06_edges_eV": 1.38, "ceramic_HSE06_gap_on_its_mesh_eV": 5.23, "barrier_range_over_the_middle_atoms_eV": 0.79, "barrier_definition": "The bulk's HSE06 conduction edge, lined up on the electrostatic potential at the slab's middle atoms, less the slab's r²SCAN+rVV10 Fermi level. The range is the span of those atoms' line-ups. That span is between single sites of a thin, relaxed slab, and isn't the mean's error. In 173 test designs the innermost atoms alone moved the mean by at most about 0.25 eV.", "bulk_HSE06_and_r2SCAN_edges_seconds_on_16_CPUs": 103, "crystals": ["ZrO₂ is indexed in P21/c, with a = 5.131 Å, b = 5.232 Å, c = 5.290 Å, β = 99.2°, as DFT relaxed it."], "structure_relaxed_by_PET_MAD": {"cell_angstrom": [[-3.5, 6.566, 0.0], [-10.009, -6.566, 0.0], [0.0, 0.0, 26.744]], "elements": ["O", "O", "O", "O", "O", "O", "Zr", "Zr", "O", "O", "Zr", "Zr", "Zr", "Zr", "O", "O", "Zr", "Zr", "O", "O", "O", "O", "O", "O", "O", "O", "O", "O", "O", "O", "Zr", "Zr", "O", "O", "Zr", "Zr", "Zr", "Zr", "O", "O", "Zr", "Zr", "O", "O", "O", "O", "O", "O", "O", "O", "O", "O", "O", "O", "Zr", "Zr", "O", "O", "Zr", "Zr", "Zr", "Zr", "O", "O", "Zr", "Zr", "O", "O", "O", "O", "O", "O", "Fe", "Fe", "Fe", "Fe", "Fe", "Fe", "Fe", "Fe", "Fe", "Fe", "Fe", "Fe", "Fe", "Fe", "Fe", "Fe", "Fe", "Fe", "Fe", "Fe", "Fe", "Fe", "Fe", "Fe", "Fe", "Fe", "Fe", "Fe", "Fe", "Fe", "Fe", "Fe", "Fe", "Fe", "Fe", "Fe", "Fe", "Fe", "Fe", "Fe", "Fe", "Fe", "Fe", "Fe", "Fe", "Fe", "Fe", "Fe", "Fe", "Fe", "Fe", "Fe", "Fe", "Fe", "Fe", "Fe", "Fe", "Fe", "Fe", "Fe"], "positions_angstrom": [[-5.027, 1.572, 5.5], [-8.282, -4.994, 5.5], [-2.052, 2.448, 5.938], [-8.807, 2.448, 5.938], [-3.531, 5.801, 6.017], [-6.785, -0.765, 6.017], [-10.053, -5.068, 6.373], [-6.798, 1.498, 6.373], [-9.896, -2.932, 6.358], [-6.641, 3.634, 6.358], [-11.909, -2.158, 6.643], [-5.154, -2.158, 6.643], [-8.573, -1.451, 6.913], [-5.319, 5.115, 6.913], [-10.539, -0.566, 6.698], [-3.784, -0.566, 6.698], [-3.656, 1.501, 6.938], [-10.41, 1.501, 6.938], [-3.859, 3.671, 7.44], [-7.114, -2.895, 7.44], [-1.655, 0.525, 7.634], [-8.41, 0.525, 7.634], [-5.624, 1.45, 7.989], [-8.879, -5.116, 7.989], [-11.662, -2.476, 8.623], [-4.908, -2.476, 8.623], [-8.859, -1.76, 9.0], [-5.605, 4.805, 9.0], [-3.384, 1.708, 9.226], [-10.139, 1.708, 9.226], [-3.63, 3.917, 9.546], [-6.884, -2.649, 9.546], [-3.412, 5.962, 9.634], [-6.666, -0.604, 9.634], [-1.88, 0.29, 9.808], [-8.634, 0.29, 9.808], [-5.365, 0.954, 9.969], [-8.62, -5.611, 9.969], [-10.549, -4.73, 10.11], [-7.352, 1.849, 10.2], [-10.355, -2.708, 10.234], [-7.128, 3.886, 10.221], [-10.593, -0.477, 10.574], [-3.859, -0.462, 10.578], [-5.14, 2.968, 10.761], [-8.389, -3.581, 10.819], [-2.261, 3.647, 11.097], [-5.592, -2.701, 11.136], [-8.392, -0.215, 11.864], [-1.733, 0.056, 11.881], [-5.548, 0.746, 12.22], [-12.344, 0.627, 12.227], [-10.102, -2.429, 12.413], [-6.903, 4.135, 12.355], [-10.376, -0.227, 12.686], [-3.614, -0.2, 12.705], [-3.482, 1.843, 13.388], [-10.172, 1.807, 12.721], [-5.363, 2.815, 12.985], [-8.661, -3.912, 13.05], [-2.059, 3.41, 13.13], [-5.335, -3.219, 13.11], [-3.999, 4.347, 12.893], [-7.279, -2.389, 13.527], [-7.046, -0.242, 13.421], [-0.351, -0.256, 13.509], [-10.678, -4.674, 13.624], [-7.377, 1.897, 13.786], [-11.817, -1.232, 14.033], [-5.087, -1.177, 13.956], [-9.129, -0.152, 14.417], [-2.327, -0.764, 14.265], [-14.482, 2.054, 15.528], [-13.798, -0.14, 16.207], [-16.13, 4.456, 15.672], [-17.184, 2.274, 15.392], [-16.528, -0.02, 15.843], [-15.261, -2.168, 15.554], [-19.771, 2.105, 15.461], [-19.089, -0.387, 15.753], [-17.739, -2.425, 15.656], [-21.593, -0.646, 15.912], [-20.354, -2.841, 15.497], [-22.135, 1.678, 15.452], [-24.016, -0.972, 15.662], [-22.743, -3.14, 15.895], [-21.739, -5.26, 15.86], [-14.741, 3.821, 17.314], [-13.33, 1.787, 17.524], [-11.935, -0.44, 17.454], [-17.411, 3.633, 17.359], [-15.952, 1.659, 17.386], [-15.238, -0.86, 17.54], [-19.828, 3.384, 17.386], [-18.348, 1.333, 17.249], [-17.65, -1.092, 17.516], [-20.798, 0.925, 17.344], [-20.1, -1.524, 17.455], [-18.828, -3.581, 17.336], [-23.362, 0.674, 17.265], [-22.551, -1.714, 17.554], [-21.195, -3.777, 17.448], [-15.023, 2.694, 19.226], [-13.857, 0.506, 19.226], [-16.19, 4.883, 19.226], [-17.492, 2.257, 19.226], [-16.325, 0.068, 19.226], [-15.158, -2.12, 19.226], [-19.96, 1.819, 19.226], [-18.794, -0.37, 19.226], [-17.627, -2.558, 19.226], [-21.262, -0.807, 19.226], [-20.096, -2.996, 19.226], [-22.429, 1.381, 19.226], [-23.731, -1.245, 19.226], [-22.564, -3.434, 19.226], [-21.397, -5.622, 19.226], [-14.372, 4.008, 21.244], [-13.206, 1.819, 21.244], [-12.039, -0.37, 21.244], [-16.841, 3.57, 21.244], [-15.674, 1.381, 21.244], [-14.508, -0.807, 21.244], [-19.309, 3.132, 21.244], [-18.143, 0.944, 21.244], [-16.976, -1.245, 21.244], [-20.611, 0.506, 21.244], [-19.445, -1.683, 21.244], [-18.278, -3.871, 21.244], [-23.08, 0.068, 21.244], [-21.913, -2.12, 21.244], [-20.746, -4.309, 21.244]]}, "structure_relaxed_by_DFT": {"cell_angstrom": [[-3.5, 6.566, 0.0], [-10.009, -6.566, 0.0], [0.0, 0.0, 26.744]], "elements": ["O", "O", "O", "O", "O", "O", "Zr", "Zr", "O", "O", "Zr", "Zr", "Zr", "Zr", "O", "O", "Zr", "Zr", "O", "O", "O", "O", "O", "O", "O", "O", "O", "O", "O", "O", "Zr", "Zr", "O", "O", "Zr", "Zr", "Zr", "Zr", "O", "O", "Zr", "Zr", "O", "O", "O", "O", "O", "O", "O", "O", "O", "O", "O", "O", "Zr", "Zr", "O", "O", "Zr", "Zr", "Zr", "Zr", "O", "O", "Zr", "Zr", "O", "O", "O", "O", "O", "O", "Fe", "Fe", "Fe", "Fe", "Fe", "Fe", "Fe", "Fe", "Fe", "Fe", "Fe", "Fe", "Fe", "Fe", "Fe", "Fe", "Fe", "Fe", "Fe", "Fe", "Fe", "Fe", "Fe", "Fe", "Fe", "Fe", "Fe", "Fe", "Fe", "Fe", "Fe", "Fe", "Fe", "Fe", "Fe", "Fe", "Fe", "Fe", "Fe", "Fe", "Fe", "Fe", "Fe", "Fe", "Fe", "Fe", "Fe", "Fe", "Fe", "Fe", "Fe", "Fe", "Fe", "Fe", "Fe", "Fe", "Fe", "Fe", "Fe", "Fe"], "positions_angstrom": [[-5.027, 1.572, 5.5], [-8.282, -4.994, 5.5], [-2.052, 2.448, 5.938], [-8.807, 2.448, 5.938], [-3.531, 5.801, 6.017], [-6.785, -0.765, 6.017], [-10.053, -5.068, 6.373], [-6.798, 1.498, 6.373], [-9.896, -2.932, 6.358], [-6.641, 3.634, 6.358], [-11.909, -2.158, 6.643], [-5.154, -2.158, 6.643], [-8.573, -1.451, 6.913], [-5.319, 5.115, 6.913], [-10.539, -0.566, 6.698], [-3.784, -0.566, 6.698], [-3.656, 1.501, 6.938], [-10.41, 1.501, 6.938], [-3.859, 3.671, 7.44], [-7.114, -2.895, 7.44], [-1.655, 0.525, 7.634], [-8.41, 0.525, 7.634], [-5.624, 1.45, 7.989], [-8.879, -5.116, 7.989], [-11.662, -2.476, 8.623], [-4.908, -2.476, 8.623], [-8.859, -1.76, 9.0], [-5.605, 4.805, 9.0], [-3.384, 1.708, 9.226], [-10.139, 1.708, 9.226], [-3.63, 3.917, 9.546], [-6.884, -2.649, 9.546], [-3.412, 5.962, 9.634], [-6.666, -0.604, 9.634], [-1.88, 0.29, 9.808], [-8.634, 0.29, 9.808], [-5.365, 0.954, 9.969], [-8.62, -5.611, 9.969], [-10.597, -4.717, 10.178], [-7.351, 1.851, 10.185], [-10.385, -2.685, 10.262], [-7.122, 3.894, 10.232], [-10.603, -0.474, 10.548], [-3.857, -0.474, 10.531], [-5.146, 2.982, 10.767], [-8.389, -3.568, 10.791], [-2.323, 3.85, 11.172], [-5.586, -2.716, 11.149], [-8.414, -0.274, 11.808], [-1.669, -0.29, 11.769], [-5.58, 0.619, 12.159], [-12.313, 0.695, 12.155], [-10.112, -2.489, 12.425], [-6.863, 4.105, 12.363], [-10.361, -0.25, 12.683], [-3.616, -0.245, 12.695], [-3.408, 1.795, 12.732], [-10.148, 1.787, 12.854], [-5.411, 2.657, 12.949], [-8.658, -3.901, 13.029], [-2.054, 3.292, 13.209], [-5.273, -3.242, 13.118], [-4.109, 4.169, 13.501], [-7.274, -2.406, 13.513], [-7.07, -0.3, 13.375], [-0.309, -0.306, 13.286], [-10.614, -4.746, 13.685], [-7.34, 1.858, 13.582], [-11.9, -1.19, 13.841], [-5.063, -1.204, 13.96], [-9.098, -0.269, 14.369], [-2.274, -0.372, 14.302], [-15.321, 2.867, 15.995], [-14.097, 0.776, 15.8], [-16.386, 5.054, 15.748], [-17.776, 2.509, 15.782], [-16.578, 0.414, 15.873], [-15.48, -1.902, 15.667], [-20.277, 2.13, 15.606], [-19.052, -0.025, 15.778], [-18.036, -2.288, 15.803], [-21.506, -0.579, 15.979], [-20.548, -2.804, 15.625], [-22.766, 1.598, 15.706], [-23.961, -1.131, 15.732], [-22.888, -3.348, 15.934], [-21.701, -5.446, 15.906], [-14.658, 4.248, 17.812], [-13.497, 2.011, 17.851], [-12.341, -0.171, 17.793], [-17.156, 3.807, 17.786], [-15.987, 1.598, 17.863], [-14.816, -0.603, 17.761], [-19.632, 3.388, 17.726], [-18.454, 1.199, 17.777], [-17.295, -1.009, 17.776], [-20.886, 0.789, 17.782], [-19.758, -1.454, 17.751], [-18.599, -3.639, 17.732], [-23.368, 0.284, 17.781], [-22.204, -1.924, 17.82], [-21.028, -4.088, 17.786], [-15.325, 2.924, 19.786], [-14.159, 0.735, 19.786], [-16.492, 5.112, 19.786], [-17.794, 2.486, 19.786], [-16.627, 0.298, 19.786], [-15.461, -1.891, 19.786], [-20.262, 2.048, 19.786], [-19.096, -0.14, 19.786], [-17.929, -2.329, 19.786], [-21.564, -0.578, 19.786], [-20.398, -2.766, 19.786], [-22.731, 1.611, 19.786], [-24.033, -1.016, 19.786], [-22.866, -3.204, 19.786], [-21.7, -5.393, 19.786], [-14.674, 4.237, 21.805], [-13.508, 2.048, 21.805], [-12.341, -0.14, 21.805], [-17.143, 3.799, 21.805], [-15.976, 1.611, 21.805], [-14.81, -0.578, 21.805], [-19.611, 3.362, 21.805], [-18.445, 1.173, 21.805], [-17.278, -1.016, 21.805], [-20.913, 0.735, 21.805], [-19.747, -1.453, 21.805], [-18.58, -3.642, 21.805], [-23.382, 0.298, 21.805], [-22.215, -1.891, 21.805], [-21.048, -4.08, 21.805]]}, "run_times": ["search of a film's placings with PET-MAD (132 atoms): 166 s on 16 vCPUs (AMD EPYC).", "r²SCAN+rVV10 relaxation of a slab (132 atoms): 4,902 s on 60 vCPUs (Intel Xeon).", "r²SCAN+rVV10 relaxation of a slab, 5 runs (60 to 72 atoms): 85 to 544 s each on 16 vCPUs (AMD EPYC, Intel Xeon).", "r²SCAN+rVV10 levels of a slab (132 atoms): 151 s on 60 vCPUs (Intel Xeon)."]}